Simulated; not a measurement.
{"formula": "Cr3GeC2", "space_group": "P6_3/mmc", "property": "optical response and colour of a metal", "method": {"name": "r²SCAN", "program": "dft", "known_error": "In our tests on 21 metals, its reflectance near 633 nm missed the measured one by 4 percentage points in the median, but by 19 to 28 in copper, TiN and AuAl₂, and in an earlier test by 38 in VN."}, "notes": ["The spectrum is that of independent particles, without local fields or spin–orbit coupling. The free electrons' damping isn't calculated, but taken as 0.1 eV. The transitions between bands are smeared by 0.1 eV, and their lifetimes, which would smooth peaks and dips, are left out.", "A reflectance is a flat surface's at normal incidence, and the colour is that of its mirror reflection in daylight. They and ε are means over polarisations. The film is free-standing and has that mean ε, and the sunlight is AM1.5G. The sphere is far smaller than the wavelength, and a value for a range is a mean over photon energy. The dip is the lowest clear local minimum from 390 to 750 nm, and its place is only rough.", "These are the figures of the magnetic order that is given, and can change much with that order. The plasma energy and colour can be far off if the moments are false.", "The lowest plasmon is taken as the first energy at which ε₁ rises through zero with an ε₂ under 2, or under 5 if that zero is sharp. The strongest peak of energy loss can lie far higher. Over 8 eV ε₁ often grazes zero, so the plasmon can be many eV wide, and another zero could have counted. Its energy hasn't been tested against measurement.", "The remaining notes are on the crystal's structure and ground state.", "r²SCAN puts the magnetic metals Cr, Fe and Co too low in energy beside many of their compounds, so one that has been made can seem unstable, most of all where that element is among its competing phases.", "r²SCAN can give a metal moments that are too large, or that the real one lacks, and can choose the wrong order."], "structure": {"cell": {"a": 3.006, "c": 16.739}, "sites": [["Cr", "2a", 0, 0, 0], ["Cr", "4f", "1/3", "2/3", 0.1295], ["Ge", "2b", 0, 0, 0.25], ["C", "4f", "1/3", "2/3", 0.5721]], "relaxed_in": "r²SCAN", "starting_structure": "a calculated one from the Open Quantum Materials Database"}, "values": {"unscreened_plasma_energy_of_free_electrons_eV": 3.51, "least_unscreened_plasma_energy_over_polarisations_eV": 2.7, "polarisation_of_plasmon_and_onset": "across c", "lowest_plasmon_eV": 12.67, "interband_onset_eV": null, "reflectance_percent": {"450 nm": 41, "550 nm": 51, "633 nm": 53, "650 nm": 53}, "permittivity_at_633_nm": {"ε1": 2.2, "ε2": 21}, "dip_in_reflectance": {"wavelength_nm": 450, "reflectance_percent": 41}, "interband_ε2": {"0.5 eV": 74, "0.75 eV": 39, "1 eV": 35, "1.25 eV": 25, "1.5 eV": 24, "2 eV": 21, "3 eV": 14, "5 eV": 11}, "colour_CIELAB": {"L*": 77, "a*": -1, "b*": 9, "C*": 9}, "sunlight_absorbed_by_an_opaque_piece_percent": 45, "daylight_through_a_10_nm_film_percent": 25, "width_of_hyperbolic_range_eV": 0.0, "absorption_of_a_small_sphere_in_water_um2_per_um3": {"400 to 700 nm": 14, "700 to 1350 nm": 5.3}, "mean_interband_ε2_from_800_to_2500_nm": 36}, "ground_state": {"method": "r²SCAN", "program": "dft", "energy_above_hull_meV_per_atom": 15, "magnetic_order": "ferrimagnetic"}, "notes_on_the_results": {"notes": ["The free electrons' plasma energy is 3.51 eV (3.9 across c and 2.7 along c). The plasmon is given for light polarised across c, where the crystal conducts best. That polarisation's ε₁ first rises through zero at 1.68 eV, but with an ε₂ of 21 that is too damped to count as a plasmon. The lowest zero that is sharp, or has little loss, is the plasmon at 12.67 eV.", "Up to 8 eV, the mean ε₂ of the transitions between bands has a local peak of 18 at 3.8 eV. For light polarised across c, the ε₂ of the transitions between bands is already over 1 at 0.3 eV, the lowest energy that is looked at, so no onset is given. A clear window, in which it stays under 1 just above the plasmon, is looked for only where the plasmon lies under 5 eV.", "At 633 nm, depending on the polarisation, it reflects 52% across c and 55% along c, a contrast of 2 points by the unrounded values.", "The absorption of a small sphere of it in water has no strong, clear peak between 0.5 and 5 eV, but rises to 49 μm² per μm³ by 5 eV. The sphere's plasmon needs ε₁ near −3.5 and a small ε₂.", "From 0.40 eV to 1.68 eV, ε₁ is negative for one polarisation and positive for another, and that is the widest of several such stretches. But to count as hyperbolic it has to be larger in size than ε₂ in both, and no such range is 0.05 eV wide. Within that stretch it comes nearest at 0.71 eV, where ε is −33 + 52i across c and 20 + 31i along c."]}, "run_times": {"this_property": ["r²SCAN single point with independent-particle optics (12 atoms, 768 k-points, 142 bands, k·p interpolation between the k-points, spin-polarised): 41 s on 16 vCPUs (AMD EPYC)."]}}